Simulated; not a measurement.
{"formula": "Cs2PdF5", "space_group": "P4/mmm", "property": "effective masses", "method": {"name": "r²SCAN without spin–orbit coupling or phonons, as the bare bands' conductivity masses, averaged over each edge's carriers at 300 K", "program": "The DFT code and BoltzTraP2 26.3.1", "known_error": "We have no test on magnets, whose masses depend strongly on the functional."}, "notes": ["A carrier's mass is the harmonic mean over directions.", "The distance to the next band is the least at one k-point, among the states within 0.1 eV of the edge.", "The moments are held in their order, which a real crystal may have lost at 300 K. Another order, even of nearly the same energy, can halve or double a heavy mass.", "Values are capped at 50 mₑ. A heavier mass is only rough, and the interpolation's noise can make it far too light.", "The remaining notes are on the crystal's structure and ground state.", "r²SCAN can choose the wrong magnetic order, or give one to a crystal that really has none."], "caution": "Some of these results are doubtful; see the notes after them.", "values": {"electron_mass_mₑ": 0.77, "electron_masses_by_direction_mₑ": {"in the ab plane": "over 50", "along c": 0.26}, "electron_density_of_states_mass_mₑ": 7.1, "effective_density_of_conduction_states_at_300_K_per_cm3": 4.8e+20, "distance_to_the_next_conduction_band_of_its_spin_eV": 0.1, "hole_mass_mₑ": 0.55, "hole_masses_by_direction_mₑ": {"in the ab plane": "over 50", "along c": 0.18}, "hole_density_of_states_mass_mₑ": 6.6, "effective_density_of_valence_states_at_300_K_per_cm3": 4.2e+20, "distance_to_the_next_valence_band_of_its_spin_eV": 1.0}, "structure": {"cell": {"a": 6.396, "c": 4.312}, "sites": [["Cs", "2e", 0, 0.5, 0.5], ["Pd", "1a", 0, 0, 0], ["F", "1b", 0, 0, 0.5], ["F", "4j", 0.217, 0.217, 0]], "relaxed_in": "r²SCAN", "starting_structure": "a calculated one from the Alexandria database"}, "ground_state": {"method": "r²SCAN", "program": "dft", "energy_above_hull_meV_per_atom": 0, "magnetic_order": "antiferromagnetic"}, "notes_on_the_results": {"notes": ["Electrons: 440 mₑ in the ab plane and 0.26 along c, with a harmonic mean of 0.77. Their density-of-states mass, with all bands and valleys, is 7.11 mₑ. At the edge's own wavevector, the next band of its spin lies 0.20 eV higher. Among the states within 0.1 eV of the edge, that vertical distance falls to about 0.10 eV.", "Holes: 630 mₑ in the ab plane and 0.18 along c, with a harmonic mean of 0.55. Their density-of-states mass, with all bands and valleys, is 6.58 mₑ. At the edge's own wavevector, the next band of its spin lies 1.12 eV lower. Among the states within 0.1 eV of the edge, that vertical distance falls to about 1.00 eV.", "The gap of these bands, 1.21 eV, is well under HSE06's, 3.01, so a light band's mass is probably too light.", "The magnetic cell is twice as large as the crystal's primitive cell. That folds the bands, so the next band can be the same one, brought from another wavevector.", "The remaining notes are on the crystal's structure and ground state.", "Without a U, the gap in r²SCAN of a compound with moments on an open d shell can be several times too narrow."]}, "run_times": {"this_property": ["r²SCAN single point with band energies, 7 runs (16 atoms, 5×5×5 k-mesh, spin-polarised): from 11 s (bands at 1 k-point) to 66 s (bands at 320 k-points) on 16 vCPUs (Intel Xeon), summing to 4.1 min.", "BoltzTraP2, band interpolation and Boltzmann transport (16 atoms, 6 bands, 665 irreducible k-points): 16 s on 4 vCPUs (AMD EPYC).", "Together these used 67 vCPU-minutes."]}}